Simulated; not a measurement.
{"formula": "MnV2O4", "space_group": "Fd-3m", "property": "relaxed structure and ground state", "method": {"name": "vdW-DF2", "program": "VASP 6.6.1", "in_general": "The crystal is relaxed with density functional theory in VASP, a plane-wave PAW code, using vdW-DF2, a nonlocal van der Waals functional, with spin. DFT starts from a learned potential's guess (PET-MAD or PET-OMat) where that lies near the starting structure, and from the starting structure too where the guess goes far. A few collinear magnetic orders are tried wherever a moment survives, and the relaxation keeps the starting symmetry unless such an order lowers it. All this is at 0 K, for perfectly ordered crystals, without zero-point energy, spin–orbit coupling or a Hubbard U. VASP gives the energies, forces and stresses, and our own optimiser moves the atoms and the cell, with the stress corrected for the finite cutoff.", "caveats": ["This functional's exchange is a GGA's, which makes a magnetic insulator's gap far too narrow, or closes it. In our test rev-vdW-DF2 gave NiCl₂ 1.0 eV, where HSE06 gave 4.2.", "The ground state's runs didn't search the filling of the open d or f shell, so a state of lower energy, perhaps with a gap, may have been missed."]}, "notes": ["This functional's exchange is a GGA's, which makes a magnetic insulator's gap far too narrow, or closes it. In our test rev-vdW-DF2 gave NiCl₂ 1.0 eV, where HSE06 gave 4.2."], "structure": {"origin_choice": 2, "cell": {"a": 8.637}, "sites": [["Mn", "8a", 0.125, 0.125, 0.125], ["V", "16d", 0.5, 0.5, 0.5], ["O", "32e", 0.2616, 0.2616, 0.2616]], "relaxed_in": "vdW-DF2", "starting_structure": "a measured one from the Crystallography Open Database", "before_relaxation": {"space_group": "Fd-3m", "origin_choice": 2, "cell": {"a": 8.52}, "sites": [["Mn", "8a", 0.125, 0.125, 0.125], ["V", "16d", 0.5, 0.5, 0.5], ["O", "32e", 0.2633, 0.2633, 0.2633]]}}, "values": {"volume_Å3_per_atom": 11.5, "density_g_per_cm3": 4.55, "formation_energy_eV_per_atom": -2.381, "band_gap_eV": 0.0, "magnetic_order": "ferrimagnetic", "net_spin_moment_μB_per_formula_unit": 1.0, "largest_atomic_spin_moment_μB": 3.79}, "measured": ["Measured at an unlisted temperature: a = 8.520 Å (Comptes Rendus Hebdomadaires des Seances de l'Academie des Sciences 255, 2244, 1962; COD 9014940). The relaxed volume is 4.2% larger. In the measured cell, the relaxed fractional coordinates put every atom within 0.03 Å of its measured place."], "notes_on_the_results": {"notes": ["Relaxed MnV₂O₄: space group Fd-3m, 14 atoms in the primitive cell, 11.50 Å³ per atom, 4.55 g/cm³", "Neighbours: Mn has 4 O at 2.04 Å [MnO₄ tetrahedron]. V has 6 O at 2.06 Å [VO₆ octahedron, angles 84 to 96°]. O has 1 Mn at 2.04 Å and 3 V at 2.06 Å. The shortest V–V distance is 3.05 Å, Mn–V 3.58 Å and Mn–Mn 3.74 Å.", "Formation energy: −2.381 eV per atom, from antiferromagnetic γ-Mn (space group I4/mmm, not its usual form), bcc V (space group Im-3m) and O₂ molecules.", "Magnetism: ferrimagnetic, with a net moment of 1.00 μB per formula unit (μ₀M = 0.145 T). Spins are parallel out to 3.05 Å, and opposed in all of the Mn–V pairs at 3.58 Å and in none of the Mn–Mn pairs at 3.74 Å. The moments within atomic spheres, whose radii are about 0.4 of each atom's shortest bond and so grow with it, are Mn 3.79, V −1.43 μB.", "This is the lowest state found from 19 collinear starts. On the structure relaxed from parallel spins, rougher runs with fewer k-points give the states these energies in meV per Mn or V atom, by the share of pairs that are opposed: this order (none of V–V at 3.07 Å, all of Mn–V at 3.60 Å and none of Mn–Mn at 3.76 Å), −85; half of V–V at 3.07 Å, 3/4 of Mn–V at 3.60 Å and none of Mn–Mn at 3.76 Å, −75; 2/3 of V–V at 3.07 Å, half of Mn–V at 3.60 Å and all of Mn–Mn at 3.76 Å, −64; parallel, 0. With each relaxed and with the full k-points, this state lies 89 meV per Mn or V atom below parallel spins. The list leaves out further states, from −61 up.", "Band gap (vdW-DF2): none, so it is a metal. The density of states at the Fermi level, averaged over about 0.1 eV, is 0.62 per eV per atom. Its spin polarisation is 100%, in favour of the minority spin. It is a half-metal: the majority spin has a gap of 0.89 eV, with the Fermi level 0.68 eV above the gap's lower edge."]}, "run_times": {"this_calculation": ["VASP, vdW-DF2 single point, 28 runs (14 atoms, spin-polarised): from 32 s (3×3×3 k-mesh, light settings) to 6.1 min (7×7×7 k-mesh) on 16 vCPUs, summing to 60 min.", "VASP, vdW-DF2 single point, 3 runs (28 atoms, spin-polarised, light settings): from 3.1 min to 9.9 min (both of those: 64 k-points) on 32 vCPUs, summing to 18 min.", "The learned potential PET-OMat, finite-difference Hessian to precondition DFT's relaxation, 3 runs (14 atoms): 10 to 11 s each on 4 vCPUs (Intel Xeon), summing to 31 s.", "VASP, vdW-DF2 relaxation, 3 runs (14 atoms, 5×5×5 k-mesh, spin-polarised): from 3.7 min (3 steps) to 27 min (7 steps) on 16 vCPUs, summing to 37 min.", "VASP, vdW-DF2 single point with band energies (14 atoms, 7×7×7 k-mesh, bands at 49 k-points, spin-polarised): 7.0 min on 16 vCPUs (Intel Xeon).", "Together these used 37 vCPU-hours."]}}